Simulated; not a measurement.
{"step": "HCOOH* → COOH* + H*", "covered_by": "dmpd*, 2 in the cell, or 1.2 a nm²", "abbreviations": {"dmpd": "2,4-dimethylpentadienyl, C7H11"}, "face": "Ru(10-15)", "about": "Part of a network of reactions for the thermal atomic layer deposition of Ru on itself. The slab was cut from the crystal at rev-vdW-DF2's lattice (a = 2.711, c = 4.276 Å), and is 7.2 Å thick, with its lowest 50% of atoms held. It has narrow (0001) terraces, between steps of both close-packed sorts. In rev-vdW-DF2's tests of this slab with Cl, CO and an adatom, a finer k-mesh than the energies' moved an energy of adsorption by up to 0.01 eV (0.6%), a wider cell (where the site was the same) by 0.01 eV (0.6%), and more held layers by 0.13 eV (7.0%), where the percentages are of those energies' mean size.", "method": "Plane-wave PAW DFT in our DFT code. rev-vdW-DF2 made the structures and vibrations, from starts that learned potentials proposed, and r²SCAN+rVV10, optB88-vdW and RPBE are single points on those structures. optB88-vdW is close kin to rev-vdW-DF2, so their agreement shows little. RPBE has no dispersion, so it binds large fragments too weakly, to the slab and to each other. A star marks what is adsorbed. Energies are electronic, with no zero-point energy unless they say so. PET-MAD ran with D3 dispersion. The slab is Ru100, with its lowest 50 atoms held, in a cell of 1.69 nm² by 25 Å, with a dipole correction. Its k-mesh is 2×2 shifted for structures and 2×2 shifted for energies, which are extrapolated from a Gaussian smearing of 0.2 eV. Each energy had a search for lower electronic states. rev-vdW-DF2's also tested for a magnet, and the other methods have spin only where it found one. In a bond or a structure the slab's atoms are marked (s) and the layer's (l), and z is from the slab's highest atom under the layer alone. Atoms count as bonded within 1.22 times the sum of their covalent radii plus 0.1 Å, and hollows of different stacking aren't told apart. Wavenumbers are with the slab held still, so by the reduced mass the stretch of a bond to one of its atoms is too low, by up to about half where that atom is much the lighter. The layer is held still too, so the stretch of a heavy atom's bond to one of its light atoms can be several times too low. The layer's copies are spectators, and whatever the equation names is added to them. Every structure has that same count, which stay whole on the slab but are arranged anew, and its energy is taken against the layer alone, as its own search arranged it, which needn't be the lowest way. What is added can squeeze the spectators into the rest of a small cell, which can cost more than on a wide face at this coverage. Only a metal atom that is added, bare or in a complex, may bond to spectators, and not if one of its ligands is their like. Any other bond to one counts as another species, and so as another step. Whether such a layer would form, or last at a process's temperature, isn't tested here. Each reactant and product is at its lowest found, in a cell of its own with the whole layer.", "the_layer_alone_in_rev-vdW-DF2": {"copies_by_their_bonds": {"C to 1 Ru (×3); C to 2 Ru (×2)": 1, "C to 1 Ru (×2); C to 2 Ru (×3)": 1}}, "search": "The learned potential PET-MAD began 18 scans and 40 guesses with the bonds half made, tried tops in 64 further arrangements of the spectators, and refined the lowest. DFT tried 3 of its lowest paths, and a lower one may exist. Moves between sites, of the spectators too, are taken to be faster than the step.", "known_errors": ["Against 15 barriers of small molecules on Ru, Rh, Ir and NiAl, derived from measurements (three are those of functionals that match molecular beams, one of them RPBE), the mean absolute error was 0.41 eV (46% of the mean size) in rev-vdW-DF2, 0.50 (55%) in r²SCAN+rVV10, 0.35 (39%) in optB88-vdW and 0.16 (18%) in RPBE. On average rev-vdW-DF2 put the 7 from the gas 0.56 eV (77%) too low, the 5 splittings on the surface 0.29 eV (31%) too low and the 3 recombinations 0.28 eV (22%) too high. In rev-vdW-DF2, 29 differences between them of over 0.2 eV (0.87 on average) were 58% off, and 86% had the right sign. So rev-vdW-DF2 missed our pass mark (0.2 eV and 25%, with differences under 50% off and 85% right in sign). RPBE met it. Trends between faces are barely tested. No measured case had a halogen, a precursor or a large ligand, or was on Mo or a silicide.", "That check is of clean faces. Among spectators only two values were checked, water's binding among O on Ru and CO's barrier to burning among O on Rh (with 0.44 of a layer, against the measured 0.5), and the mean absolute error was 0.18 eV (20% of the mean size) in rev-vdW-DF2, 0.33 (37%) in r²SCAN+rVV10, 0.18 (21%) in optB88-vdW and 0.27 (30%) in RPBE. These are too few for a pass.", "A lower arrangement may exist. A fragment that is no step's reactant has seldom had such a start.", "Of 161 random states and tops on covered faces, a search twice as long from another seed found one lower by over 0.1 eV for 29 (18%), by 1.12 eV at most, and only a higher one for 25. It found one for 1 of the 2 that had none.", "In 14 random cases with no spin in the narrower cells, VASP's r²SCAN+rVV10 gave the saddles' heights over their two ends within 0.008 eV of this program's on average (1.0% of their mean size), and 0.04 eV at worst."], "outcome": "The top is a saddle that was converged on DFT's forces, with a negative curvature along its mode. DFT relaxations from its two sides gave the structures before and after it. Those could stop at 0.05 eV/Å, so either may be a shelf and no true minimum.", "top_above_the_reactants_eV": {"covered": {"rev-vdW-DF2": 0.38, "r²SCAN+rVV10": 0.43, "optB88-vdW": 0.38, "RPBE": 0.24, "range": "0.19 eV, 53% of their mean size (0.05 eV without RPBE)"}, "clean": {"rev-vdW-DF2": 0.19, "r²SCAN+rVV10": 0.24, "optB88-vdW": 0.19, "RPBE": 0.16}}, "top_above_the_free_molecule_eV": {"covered": {"rev-vdW-DF2": -0.86, "r²SCAN+rVV10": -1.02, "optB88-vdW": -0.93, "RPBE": -0.19, "range": "0.83 eV, 111% of their mean size (0.16 eV without RPBE)", "signs": "agree"}, "clean": {"rev-vdW-DF2": -1.11, "r²SCAN+rVV10": -1.36, "optB88-vdW": -1.1, "RPBE": -0.37}}, "top_above_the_products_eV": {"covered": {"rev-vdW-DF2": 0.93, "r²SCAN+rVV10": 1.05, "optB88-vdW": 0.89, "RPBE": 0.83, "range": "0.22 eV, 24% of their mean size (0.16 eV without RPBE)"}, "clean": {"rev-vdW-DF2": 0.73, "r²SCAN+rVV10": 0.79, "optB88-vdW": 0.72, "RPBE": 0.81}}, "reaction_energy_eV": {"covered": {"rev-vdW-DF2": -0.55, "r²SCAN+rVV10": -0.62, "optB88-vdW": -0.51, "RPBE": -0.59, "range": "0.11 eV, 19% of their mean size (0.11 eV without RPBE)", "signs": "agree"}, "clean": {"rev-vdW-DF2": -0.53, "r²SCAN+rVV10": -0.54, "optB88-vdW": -0.53, "RPBE": -0.65}}, "rise_of_the_top_from_the_clean_face_eV": {"rev-vdW-DF2": 0.26, "r²SCAN+rVV10": 0.33, "optB88-vdW": 0.17, "RPBE": 0.17, "range": "0.16 eV, 69% of their mean size (0.16 eV without RPBE)", "signs": "agree"}, "rates": {"about": "By transition-state theory, at kT/h over the highest in free energy of the top and the two sides, with no tunnelling, diffusion or count of equivalent paths. Where two fragments meet, a constant is per site, and is to be multiplied by both coverages. The adsorbate's atoms vibrate harmonically on a rigid slab, with imaginary modes and those under 50 cm⁻¹ raised to that, which understates the entropy of what is loosely bound. They leave out the layer's own vibrations and the entropy of its arrangements.", "°C": [200, 300, 400], "forward": {"rev-vdW-DF2_zero_point_change_to_the_top_eV": -0.08, "rev-vdW-DF2_prefactor_over_the_top_at_300_°C_per_s": "1.9e+13", "log10_rate_constant_per_s": {"rev-vdW-DF2": [10.0, 10.6, 11.1], "r²SCAN+rVV10": [9.5, 10.2, 10.7], "optB88-vdW": [10.0, 10.6, 11.0], "RPBE": [11.5, 11.8, 12.1], "range": [2.0, 1.6, 1.4], "range_without_RPBE": [0.5, 0.4, 0.4]}}, "backward": {"rev-vdW-DF2_zero_point_change_to_the_top_eV": 0.04, "rev-vdW-DF2_prefactor_over_the_top_at_300_°C_per_s": "6.8e+12", "log10_rate_constant_per_s": {"rev-vdW-DF2": [2.5, 4.3, 5.6], "r²SCAN+rVV10": [1.2, 3.2, 4.7], "optB88-vdW": [2.9, 4.7, 5.9], "RPBE": [3.6, 5.2, 6.4], "range": [2.4, 2.0, 1.7], "range_without_RPBE": [1.7, 1.5, 1.2]}}, "from_the_gas": {"about": "Of an ideal gas that is trapped at every collision, and then either leaves or takes this step, on 15 sites a nm². It assumes a free way to where the path begins, which may be a ready hole in the layer, so the real chance may be orders of magnitude lower.", "collisions_per_site_and_s_at_10_Pa": [12000.0, 11000.0, 10000.0], "log10_chance_per_collision_if_the_way_in_is_free": {"rev-vdW-DF2": [0.0, 0.0, 0.0], "r²SCAN+rVV10": [0.0, 0.0, 0.0], "optB88-vdW": [0.0, 0.0, 0.0], "RPBE": [-1.6, -1.9, -2.1], "range": [1.6, 1.9, 2.1], "range_without_RPBE": [0.0, 0.0, 0.0]}}}, "in_rev-vdW-DF2": {"apart": {"HCOOH*": "O to 1 Ru (×2); C to 1 Ru", "H*": "H to 2 Ru", "COOH*": "O to 1 Ru; C to 1 Ru"}, "along_the_path": {"before": {"eV_against_the_top_on_the_structures_mesh": -0.36, "parting_C2–H3_Å": 1.1, "bonded": "O to 1 Ru (×2); C to 1 Ru"}, "top": {"eV_against_the_top_on_the_structures_mesh": 0.0, "parting_C2–H3_Å": 1.19, "bonded": "O to 1 Ru; C to 2 Ru; H to 1 Ru"}, "after": {"eV_against_the_top_on_the_structures_mesh": -0.78, "parting_C2–H3_Å": 2.62, "bonded": "O to 1 Ru; C to 1 Ru; H to 2 Ru"}}, "at_the_top": {"bonds_to_the_slab_Å": {"O1–Ru(s)": [2.06], "C2–Ru(s)": [2.12, 2.51], "H3–Ru(s)": [1.98]}, "own_bonds_Å": {"O1–C2": 1.31, "C2–H3": 1.19, "C2–O4": 1.38, "O4–H5": 0.98}, "bader_charge_e": -0.49, "bader_charges_e": {"O1": -1.08, "C2": 1.06, "H3": 0.02, "O4": -1.05, "H5": 0.56}, "work_function_eV": {"the_layer_alone": 4.01, "with_it": 3.98}, "wavenumbers_cm-1": "219i 42 71 176 212 338 419 591 876 1042 1099 1191 1306 2127 3588", "to_the_nearest_spectators_Å": ["O1–H(l) 2.50", "H3–H(l) 2.76"], "structure_Å": "O1 0.00 0.00 1.75; C2 0.88 -0.97 1.70; H3 0.47 -2.05 1.43; O4 1.74 -1.09 2.77; H5 1.74 -0.23 3.23; Ru(s) 0.41 0.66 -0.16; Ru(s) 1.66 -1.72 -0.12; H(l) -1.22 2.10 2.33; H(l) -1.95 -3.25 2.01"}}, "notes": ["Some of the clean face's values are from a cell of another width.", "On the clean face, the saddle's mode hardly changes the reacting C–H distance, so it's mainly another motion, such as a turn, a slide or an approach to the slab."], "doubts": ["The barrier to getting through the layer from the gas has no estimate here, and may be what limits this step.", "Some of these results are doubtful; see the notes after them."], "notes_on_the_results": {"doubts": ["In rev-vdW-DF2 1 of 5 starts of HCOOH* on the clean face didn't stay as they were. The lowest of those became COOH* + H*, 0.36 eV below the given state, which may be short-lived."]}, "run_times": ["a search for a fragment's layers with the learned potential PET-MAD (190 atoms): 2,740 s on 16 vCPUs (AMD EPYC).", "anneals by molecular dynamics, and relaxations with a learned potential, and not DFT (136 atoms): 121 s on one shared H100.", "relaxations with a learned potential, and not DFT (136 atoms): 2 s on one shared H100.", "rev-vdW-DF2 relaxation of a slab in our DFT code, 4 runs (136 atoms): 371 to 714 s each on 16 vCPUs (AMD EPYC).", "rev-vdW-DF2 single point on a slab in our DFT code, with a search for lower electronic states, 3 runs (136 to 141 atoms): 202 to 995 s each on 16 vCPUs (AMD EPYC, Intel Xeon).", "a search for a fragment's poses with the learned potential PET-MAD (105 atoms): 786 s on 16 vCPUs (AMD EPYC).", "a search for a step's saddles with the learned potential PET-MAD, 2 runs (105 to 141 atoms): 1,562 to 2,269 s each on 16 vCPUs (AMD EPYC).", "a search for a fragment's poses among spectators with the learned potential PET-MAD (141 atoms): 705 s on 16 vCPUs (AMD EPYC).", "rev-vdW-DF2 search for a saddle and its ends in our DFT code, with the learned potential PET-MAD choosing the steps (141 atoms): 3,012 s on 16 vCPUs (AMD EPYC).", "r²SCAN+rVV10 single point on a slab in our DFT code, with a search for lower electronic states, 2 runs (136 to 141 atoms): 367 to 408 s each on 16 vCPUs (AMD EPYC).", "optB88-vdW single point on a slab in our DFT code, with a search for lower electronic states, 2 runs (136 to 141 atoms): 75 to 104 s each on 16 vCPUs (AMD EPYC, Intel Xeon).", "RPBE single point on a slab in our DFT code, with a search for lower electronic states, 2 runs (136 to 141 atoms): 57 to 82 s each on 16 vCPUs (AMD EPYC).", "rev-vdW-DF2 force constants of an adsorbate by finite differences in our DFT code (141 atoms): 1,773 s on 16 vCPUs (Intel Xeon)."]}